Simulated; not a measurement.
{"step": "Zn(C2H5)* + MoF6* → Zn(C2H5)F* + MoF5*", "face": "Mo(110)", "about": "Part of a network of reactions for the thermal atomic layer deposition of Mo on itself. The slab was cut from the crystal at rev-vdW-DF2's lattice (a = 3.149 Å), and is 6.7 Å thick, with its lowest 50% of atoms held. In rev-vdW-DF2's tests of this slab with Cl, CO and an adatom, a finer k-mesh than the energies' moved an energy of adsorption by up to 0.03 eV (1.5%), a wider cell (where the site was the same) by 0.02 eV (0.8%), and more held layers by 0.02 eV (0.9%), where the percentages are of those energies' mean size. ", "method": "Plane-wave PAW DFT in our DFT code. rev-vdW-DF2 made the structures and vibrations, from starts that learned potentials proposed, and r²SCAN+rVV10, optB88-vdW and RPBE are single points on those structures. optB88-vdW is close kin to rev-vdW-DF2, so their agreement shows little, and RPBE has no dispersion, so it binds large fragments too weakly. A star marks what is adsorbed. Each fragment is alone in its cell on a clean face, where a film that grows is crowded and rough. Energies are electronic, with no zero-point energy unless they say so. The slab is Mo64, with its lowest 32 atoms held, in a cell of 1.12 nm² by 25 Å, with a dipole correction. Its k-mesh is 2×2 shifted for structures and 3×3 for energies, which are extrapolated from a Gaussian smearing of 0.2 eV. Each energy had a search for lower electronic states. rev-vdW-DF2's also tested for a magnet, and the other methods have spin only where it found one. Reactants and products are each at their lowest found, and apart, from runs that aren't among those timed here. For a metal complex that any cycle doses, a whole silane, H2, O2, O3 and N2O, that is only among the forms in which it lands from the gas.", "search": "The learned potential PET-MAD began 36 scans and 80 guesses with the bonds half made, and refined the lowest.", "known_errors": ["Against 9 binding energies of H, O and small molecules on Ru, Rh and Ir, derived from measurements, the mean absolute error was 0.33 eV (29% of the mean size) in rev-vdW-DF2, 0.49 (43%) in r²SCAN+rVV10, 0.33 (29%) in optB88-vdW and 0.29 (25%) in RPBE. In rev-vdW-DF2, all of them were too strong. RPBE's error is mostly that of NH₃ and two alkanes, which it binds too weakly or not at all. In rev-vdW-DF2, 7 differences between them of over 0.2 eV (0.61 on average) were 25% off, and 100% had the right sign. So rev-vdW-DF2 missed our pass mark (0.2 eV and 25%, with differences under 50% off and 85% right in sign). Trends between faces are barely tested. No measured case had a halogen, a precursor or a large ligand, or was on Mo or a compound.", "In all 26 whole reactions that were checked against tabulated enthalpies (of metal halides, carbonyls and RuO₄), all four methods put the way from the gaseous precursor to the film too far uphill, by a mean 1.6 to 1.9 eV a molecule (47% to 57% of the mean size). Their spread doesn't show this error, and how it's shared among the steps is unknown.", "A random 162 steps were searched again on PET-MAD alone, about three times as hard and from another seed. In rev-vdW-DF2 its top was over 0.1 eV lower (about 14% of a typical barrier) in 24, and that much higher in 11. Only 10 of the lower ones were converged saddles that lead to the products, and those were at most 0.5 eV lower.", "As a test of the program alone, VASP made r²SCAN+rVV10 single points on the same structures for 1099 steps of smaller fragments without spin. Its barriers differed from our DFT code's by a mean 0.004 eV (0.6% of their mean size), and by at most 0.03."], "outcome": "Its barrier is unknown, which doesn't show that the step is slow. The search with the potential found no path from these reactants to these products.", "reaction_energy_eV": {"rev-vdW-DF2": -1.46, "r²SCAN+rVV10": -1.53, "optB88-vdW": -1.33, "RPBE": -0.72, "range": "0.81 eV, 64% of their mean size (0.20 eV without RPBE)", "signs": "agree"}, "notes": ["MoF6* is taken as it lands from the gas, with no full bond from its Mo to the slab. A form with one may be much lower, and may be the one in which it lands on another face."], "run_times": ["a search for a fragment's poses with the learned potential PET-MAD (108 atoms): 475 s on 16 vCPUs (Intel Xeon).", "a search for a step's saddles with the learned potential PET-MAD (115 atoms): 2,333 s on 16 vCPUs (Intel Xeon)."]}